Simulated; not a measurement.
{"formula": "LiAlH4", "space_group": "I4_1/a", "property": "phonon spectrum", "method": {"name": "harmonic phonons by finite displacements in r²SCAN+rVV10", "program": "The DFT code for the forces and phonopy 4.13 for the interpolation, with our own scripts for the force constants and sums", "known_error": "In our tests of r²SCAN on insulators without moments, the highest optical frequency at Γ, without any longitudinal shift, was typically 1.3% from the measured one (91 crystals) and the entropy at 298 K 1.2% (62), with nine in ten within about 6 and 4%, but one soft polar mode was 30% too low."}, "notes": ["The force constants are from frozen waves at 10 distinct wavevectors, on a superlattice that is at least 12 Å across.", "The LO–TO splitting is from Born charges and ε∞ found by perturbation theory with r²SCAN.", "The sums over the modes are given whether or not the crystal survives to each temperature, and leave out anharmonicity and thermal expansion.", "An instability between the calculated wavevectors could be missed, as could a weak one to a uniform strain.", "The Debye temperature is that of a Debye spectrum with the same mean frequency, and can lie far from the usual one, which rests on the sound waves.", "The dispersion's lines are in the reciprocal axes of the conventional cell, and run from Γ up to the wave that doubles the primitive cell. At ζ = 0 the longitudinal modes have their shift for that direction.", "Wavevectors q are in the reciprocal axes of the conventional cell.", "The remaining notes are on the crystal's structure and ground state.", "The gap in r²SCAN+rVV10 is typically 20 to 30% too narrow, by our tests."], "values": {"has_imaginary_modes": false, "highest_frequency_cm-1": 1804, "optical_frequencies_at_gamma_cm-1": [119, 147, 178, 178, 244, 267, 267, 278, 278, 416, 416, 434, 546, 590, 729, 729, 752, 752, 803, 822, 900, 900, 944, 963, 974, 1638, 1673, 1673, 1719, 1724, 1724, 1775, 1789], "frequencies_at_zone_boundary_cm-1": {"q = (0, 0, 1)": [62, 62, 100, 100, 154, 154, 185, 185, 236, 236, 295, 295, 510, 510, 537, 537, 595, 595, 760, 760, 852, 852, 903, 903, 912, 912, 992, 992, 1677, 1677, 1721, 1721, 1729, 1729, 1783, 1783], "q = (1/2, 0, 1/2)": [99, 109, 131, 132, 192, 211, 211, 227, 236, 245, 251, 294, 431, 531, 539, 611, 644, 651, 665, 779, 813, 827, 861, 910, 927, 949, 966, 968, 1653, 1667, 1695, 1719, 1725, 1777, 1777, 1798], "q = (1/2, 1/2, 0)": [135, 135, 148, 148, 161, 161, 175, 175, 276, 276, 283, 283, 517, 517, 589, 589, 683, 683, 752, 752, 768, 768, 877, 877, 956, 956, 967, 967, 1670, 1670, 1702, 1702, 1736, 1736, 1803, 1803]}, "dispersion_cm-1": {"(ζ, 0, 0)": {"ζ = 0": [0, 0, 0, 119, 147, 178, 178, 244, 267, 278, 278, 307, 416, 434, 518, 546, 590, 729, 752, 752, 803, 822, 900, 900, 900, 944, 963, 974, 1638, 1673, 1719, 1724, 1724, 1772, 1775, 1789], "ζ = 1/2": [96, 110, 135, 138, 194, 198, 219, 222, 235, 242, 256, 295, 471, 502, 565, 575, 596, 682, 701, 793, 793, 825, 863, 915, 917, 949, 963, 973, 1652, 1668, 1697, 1716, 1728, 1777, 1777, 1798], "ζ = 1": [62, 62, 100, 100, 154, 154, 185, 185, 236, 236, 295, 295, 510, 510, 537, 537, 595, 595, 760, 760, 852, 852, 903, 903, 912, 912, 992, 992, 1677, 1677, 1721, 1721, 1729, 1729, 1783, 1783]}, "(ζ, ζ, 0)": {"ζ = 0": [0, 0, 0, 119, 147, 178, 178, 244, 267, 278, 278, 307, 416, 434, 518, 546, 590, 729, 752, 752, 803, 822, 900, 900, 900, 944, 963, 974, 1638, 1673, 1719, 1724, 1724, 1772, 1775, 1789], "ζ = 1/4": [81, 108, 129, 135, 160, 176, 223, 223, 243, 270, 273, 276, 456, 461, 574, 582, 599, 733, 738, 760, 768, 834, 860, 908, 922, 945, 968, 970, 1666, 1676, 1697, 1701, 1722, 1772, 1785, 1799], "ζ = 1/2": [135, 135, 148, 148, 161, 161, 175, 175, 276, 276, 283, 283, 517, 517, 589, 589, 683, 683, 752, 752, 768, 768, 877, 877, 956, 956, 967, 967, 1670, 1670, 1702, 1702, 1736, 1736, 1803, 1803]}, "(0, 0, ζ)": {"ζ = 0": [0, 0, 0, 126, 147, 178, 178, 244, 267, 267, 278, 278, 416, 416, 546, 590, 729, 729, 752, 752, 776, 803, 822, 900, 900, 963, 974, 1022, 1673, 1673, 1719, 1724, 1724, 1724, 1775, 1789], "ζ = 1/2": [46, 46, 89, 122, 129, 168, 168, 230, 247, 247, 289, 289, 449, 449, 569, 595, 627, 627, 749, 801, 823, 823, 852, 901, 901, 956, 974, 1012, 1675, 1675, 1720, 1723, 1727, 1727, 1778, 1787], "ζ = 1": [62, 62, 100, 100, 154, 154, 185, 185, 236, 236, 295, 295, 510, 510, 537, 537, 595, 595, 760, 760, 852, 852, 903, 903, 912, 912, 992, 992, 1677, 1677, 1721, 1721, 1729, 1729, 1783, 1783]}}, "density_of_states": {"bin_width_cm-1": 100, "percent_of_modes": [3, 16, 15, 0, 4, 7, 6, 7, 7, 13, 0, 0, 0, 0, 0, 0, 7, 14, 1]}, "mean_frequency_cm-1": 784, "mean_frequency_by_element_cm-1": {"Li": 222, "Al": 245, "H": 1059}, "debye_temperature_of_the_mean_frequency_K": 1504, "widest_gap_cm-1": 616, "branch_groups": [{"branches": 12, "range_cm-1": [0, 307], "kinetic_energy_percent": {"Li": 49, "Al": 46}}, {"branches": 16, "range_cm-1": [416, 1022], "kinetic_energy_percent": {"H": 98}}, {"branches": 8, "range_cm-1": [1638, 1804], "kinetic_energy_percent": {"H": 97}}], "zero_point_energy_meV_per_atom": 145.8, "vibrational_free_energy_meV_per_atom": {"50 K": 146, "100 K": 145, "200 K": 139, "298 K": 130, "600 K": 76, "1000 K": -38}, "vibrational_entropy_J_per_K_mol_atoms": {"50 K": 0.6, "100 K": 2.8, "200 K": 7.4, "298 K": 11.6, "600 K": 22.2, "1000 K": 32.4}, "isochoric_heat_capacity_J_per_K_mol_atoms": {"50 K": 1.7, "100 K": 4.8, "200 K": 8.9, "298 K": 12.0, "600 K": 18.2, "1000 K": 21.7}, "isochoric_specific_heat_at_298_K_J_per_g_K": 1.9, "mean_on_site_force_constant_N_per_m": {"Li": 24, "Al": 246, "H": 81}, "rms_displacement_along_one_axis_at_298_K_Å": {"Li": 0.186, "Al": 0.124, "H": 0.173}, "rms_displacement_along_one_axis_at_0_K_Å": {"Li": 0.112, "Al": 0.064, "H": 0.145}, "rms_displacement_by_axis_at_298_K_Å": {"Li": {"c": 0.221, "perpendicular to c": 0.166}, "Al": {"c": 0.144, "perpendicular to c": 0.113}, "H": {"c": 0.176, "perpendicular to c": 0.172}}}, "measured": ["Measured on LiAlH4 (P21/c): heat capacity 83.18 J/(mol K) (298 K).", "Measured on LiAlH4 (P21/c): heat capacity 83.2 J/(mol K) (single crystal, 298 K).", "Measured on LiAlH4 (P21/c): heat capacity 13.9 J/(K·mol of atoms) (single crystal, 298 K).", "Measured on LiAlH4 (alpha, monoclinic, P21/c): highest zone-centre phonon 1829 cm⁻¹ (powder, 300 K, Raman spectroscopy).", "Measured on LiAlH4 (P21/c): highest zone-centre phonon 1837 cm⁻¹ (Raman).", "Measured on LiAlH4 (P21/c): standard entropy 78.7 J/(mol K) (298 K)."], "structure": {"origin_choice": 2, "cell": {"a": 4.545, "c": 10.203}, "sites": [["Li", "4a", 0, 0.25, 0.125], ["Al", "4b", 0, 0.25, 0.625], ["H", "16f", 0.1745, 0.0036, 0.292]], "relaxed_in": "r²SCAN+rVV10", "starting_structure": "a calculated one from the Materials Project"}, "ground_state": {"method": "r²SCAN+rVV10", "program": "dft", "energy_above_hull_meV_per_atom": 35, "magnetic_order": "none"}, "notes_on_the_results": {"notes": ["The optical frequencies at Γ are without the shift of the longitudinal modes, which takes none above the highest.", "The zone's boundary is listed only where a wave doubles the cell. The softest mode there has 70% of its kinetic energy on Al and 22% on Li, and moves the atoms mostly perpendicular to c. Li moves furthest.", "The remaining notes are on the crystal's structure and ground state.", "The crystal's relaxation began in space group C2/c with 12 atoms in the primitive cell, and ended within 0.03 Å of the higher symmetry of space group I4_1/a.", "The crystal lies 35 meV per atom above another structure of this formula, one from our own calculations in space group P2_1/c."]}, "run_times": {"this_property": ["r²SCAN+rVV10 single point, 11 runs (12 atoms, 128 k-points): 9 to 19 s each on 4 vCPUs (AMD EPYC), summing to 2.5 min.", "r²SCAN+rVV10 single point, 87 runs: from 6 s (24 atoms, 64 k-points) to 14 s (48 atoms, 32 k-points) on 16 vCPUs, summing to 13 min.", "r²SCAN DFPT permittivity and Born charges with their ground state (12 atoms, 75 k-points, further k-points of its own for the field's response): 8 s on 16 vCPUs (AMD EPYC).", "phonopy, phonon spectrum and thermal properties from given force constants (12 atoms): 9 s on 4 vCPUs (AMD EPYC).", "phonopy, phonon density of states from given force constants (12 atoms): 5 s on 4 vCPUs (AMD EPYC).", "phonopy, phonon dispersion from given force constants (12 atoms): 2 s on 4 vCPUs (AMD EPYC).", "Together these used 3.6 vCPU-hours."]}}